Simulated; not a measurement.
{"formula": "La2GeWO8", "space_group": "I-4", "property": "electric field gradients and quadrupole couplings", "method": {"name": "r²SCAN", "program": "dft", "known_error": "In our tests on 74 crystals, 83 quadrupole couplings of various elements lay typically 10% from the measured ones, and within 25% four times in five, though small ones can be far off."}, "notes": ["The gradients are for atoms at rest. Vzz is the tensor's principal value of largest size. A coupling is the size of eQVzz/h, for the isotope's tabulated quadrupole moment Q (Stone, IAEA, INDC(NDS)-0833, 2021). A site's number counts its element's sites in the structure's order.", "Spin–orbit coupling is left out, which can move the gradients at and beside W. In our tests it moved some heavy elements' by next to nothing, and Bi's in Bi₂Se₃ by over half.", "We haven't compared a gradient at W with measurement, so the known error doesn't cover it.", "The remaining notes are on the crystal's structure and ground state.", "In a wide-gap oxide of Ti, V, Nb, Ta, Mo or W, the gap in r²SCAN is typically 0 to 15% below the measured edge of absorption, by our tests."], "structure": {"cell": {"a": 5.301, "c": 11.676}, "sites": [["La", "2a", 0, 0, 0], ["La", "2c", 0, 0.5, 0.25], ["Ge", "2b", 0, 0, 0.5], ["W", "2d", 0, 0.5, 0.75], ["O", "8g", 0.1419, 0.2506, 0.8301], ["O", "8g", 0.153, 0.7652, 0.4156]], "relaxed_in": "r²SCAN", "starting_structure": "a guess, made by putting other elements into another crystal's structure, and relaxing or resizing it with learned potentials"}, "values": {"sites": {"La1": {"Vzz_1e21_V_per_m2": -1.87, "asymmetry": 0.0, "Vzz_axis": "along c", "isotope": "139La", "quadrupole_coupling_size_MHz": 9.32, "highest_NQR_line_MHz": 2.0}, "La2": {"Vzz_1e21_V_per_m2": -10.0, "asymmetry": 0.0, "Vzz_axis": "along c", "isotope": "139La", "quadrupole_coupling_size_MHz": 50.0, "highest_NQR_line_MHz": 10.7}, "Ge": {"Vzz_1e21_V_per_m2": 1.95, "asymmetry": 0.0, "isotope": "73Ge", "quadrupole_coupling_size_MHz": 9.26, "highest_NQR_line_MHz": 1.54}, "W": {"Vzz_1e21_V_per_m2": 25.0, "asymmetry": 0.0}, "O1": {"Vzz_1e21_V_per_m2": 2.89, "asymmetry": 0.28, "isotope": "17O", "quadrupole_coupling_size_MHz": 1.79, "highest_NQR_line_MHz": 0.529}, "O2": {"Vzz_1e21_V_per_m2": 9.12, "asymmetry": 0.09, "isotope": "17O", "quadrupole_coupling_size_MHz": 5.65, "highest_NQR_line_MHz": 1.69}}}, "ground_state": {"method": "r²SCAN", "program": "dft", "energy_above_hull_meV_per_atom": 0, "magnetic_order": "none"}, "run_times": {"this_property": ["r²SCAN single point with electric field gradients (12 atoms, 245 k-points): 14 s on 4 vCPUs (AMD EPYC)."]}}